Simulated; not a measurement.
{"step": "N2O* → N2* + O*", "covered_by": "(Cp)*, 3 in the cell, or 1.9 a nm²", "abbreviations": {"Cp": "cyclopentadienyl, C5H5"}, "face": "Ru(0001)", "about": "Part of a network of reactions for the thermal atomic layer deposition of Ru on itself. The slab was cut from the crystal at rev-vdW-DF2's lattice (a = 2.711, c = 4.276 Å), and is 6.4 Å thick, with its lowest 50% of atoms held. In rev-vdW-DF2's tests of this slab with Cl, CO and an adatom, a finer k-mesh than the energies' moved an energy of adsorption by up to 0.01 eV (0.5%), a wider cell (where the site was the same) by 0.01 eV (0.6%), and more held layers by 0.07 eV (3.3%), where the percentages are of those energies' mean size.", "method": "Plane-wave PAW DFT in our DFT code. rev-vdW-DF2 made the structures and vibrations, from starts that learned potentials proposed, and r²SCAN+rVV10, optB88-vdW and RPBE are single points on those structures. optB88-vdW is close kin to rev-vdW-DF2, so their agreement shows little. RPBE has no dispersion, so it binds large fragments too weakly, to the slab and to each other. A star marks what is adsorbed. Energies are electronic, with no zero-point energy unless they say so. PET-MAD ran with D3 dispersion. The slab is Ru100, with its lowest 50 atoms held, in a cell of 1.59 nm² by 22.5 Å, with a dipole correction. Its k-mesh is 2×2 shifted for structures and 3×3 shifted for energies, which are extrapolated from a Gaussian smearing of 0.2 eV. Each energy had a search for lower electronic states. rev-vdW-DF2's also tested for a magnet, and the other methods have spin only where it found one. In a bond or a structure the slab's atoms are marked (s) and the layer's (l), and z is from the slab's highest atom under the layer alone. Atoms count as bonded within 1.22 times the sum of their covalent radii plus 0.1 Å, and hollows of different stacking aren't told apart. Wavenumbers are with the slab held still, so by the reduced mass the stretch of a bond to one of its atoms is too low, by up to about half where that atom is much the lighter. The layer is held still too, so the stretch of a heavy atom's bond to one of its light atoms can be several times too low. The layer's copies are spectators, and whatever the equation names is added to them. Every structure has that same count, which stay whole on the slab but are arranged anew, and its energy is taken against the layer alone, as its own search arranged it, which needn't be the lowest way. What is added can squeeze the spectators into the rest of a small cell, which can cost more than on a wide face at this coverage. Only a metal atom that is added, bare or in a complex, may bond to spectators, and not if one of its ligands is their like. Any other bond to one counts as another species, and so as another step. Whether such a layer would form, or last at a process's temperature, isn't tested here. Each reactant and product is at its lowest found, in a cell of its own with the whole layer. But N2O* was sought by landing the free molecule, so a lower form may lie behind a barrier. A path may pass through such a form, and the values still count from the given one.", "the_layer_alone_in_rev-vdW-DF2": {"copies_by_their_bonds": {"C to 1 Ru (×5)": 3}}, "search": "The learned potential PET-MAD began 18 scans and 40 guesses with the bonds half made, tried tops in 112 further arrangements of the spectators, and refined the lowest. DFT tried 3 of its lowest paths, and a lower one may exist. Moves between sites, of the spectators too, are taken to be faster than the step.", "known_errors": ["Against 15 barriers of small molecules on Ru, Rh, Ir and NiAl, derived from measurements (three are those of functionals that match molecular beams, one of them RPBE), the mean absolute error was 0.41 eV (46% of the mean size) in rev-vdW-DF2, 0.50 (55%) in r²SCAN+rVV10, 0.35 (39%) in optB88-vdW and 0.16 (18%) in RPBE. On average rev-vdW-DF2 put the 7 from the gas 0.56 eV (77%) too low, the 5 splittings on the surface 0.29 eV (31%) too low and the 3 recombinations 0.28 eV (22%) too high. In rev-vdW-DF2, 29 differences between them of over 0.2 eV (0.87 on average) were 58% off, and 86% had the right sign. So rev-vdW-DF2 missed our pass mark (0.2 eV and 25%, with differences under 50% off and 85% right in sign). RPBE met it. Trends between faces are barely tested. No measured case had a halogen, a precursor or a large ligand, or was on Mo or a silicide.", "That check is of clean faces. Among spectators only two values were checked, water's binding among O on Ru and CO's barrier to burning among O on Rh (with 0.44 of a layer, against the measured 0.5), and the mean absolute error was 0.18 eV (20% of the mean size) in rev-vdW-DF2, 0.33 (37%) in r²SCAN+rVV10, 0.18 (21%) in optB88-vdW and 0.27 (30%) in RPBE. These are too few for a pass.", "A lower arrangement may exist. A fragment that is no step's reactant has seldom had such a start.", "Of 161 random states and tops on covered faces, a search twice as long from another seed found one lower by over 0.1 eV for 29 (18%), by 1.12 eV at most, and only a higher one for 25. It found one for 1 of the 2 that had none.", "In 14 random cases with no spin in the narrower cells, VASP's r²SCAN+rVV10 gave the saddles' heights over their two ends within 0.008 eV of this program's on average (1.0% of their mean size), and 0.04 eV at worst."], "outcome": "The top is a saddle that was converged on DFT's forces, with a negative curvature along its mode. DFT relaxations from its two sides gave the structures before and after it. Those could stop at 0.05 eV/Å, so either may be a shelf and no true minimum.", "top_above_the_reactants_eV": {"covered": {"rev-vdW-DF2": 0.13, "r²SCAN+rVV10": 0.18, "optB88-vdW": 0.1, "RPBE": 0.15, "range": "0.08 eV, 57% of their mean size (0.08 eV without RPBE)"}}, "top_above_the_free_molecule_eV": {"covered": {"rev-vdW-DF2": -1.37, "r²SCAN+rVV10": -1.55, "optB88-vdW": -1.38, "RPBE": -0.18, "range": "1.37 eV, 122% of their mean size (0.18 eV without RPBE)", "signs": "agree"}, "clean": {"rev-vdW-DF2": -1.21, "r²SCAN+rVV10": -1.44, "optB88-vdW": -1.17, "RPBE": -0.12}}, "top_above_the_products_eV": {"covered": {"rev-vdW-DF2": 2.76, "r²SCAN+rVV10": 2.97, "optB88-vdW": 2.85, "RPBE": 2.87, "range": "0.21 eV, 7% of their mean size (0.21 eV without RPBE)"}, "clean": {"rev-vdW-DF2": 2.87, "r²SCAN+rVV10": 3.02, "optB88-vdW": 2.99, "RPBE": 3.12}}, "reaction_energy_eV": {"covered": {"rev-vdW-DF2": -2.63, "r²SCAN+rVV10": -2.79, "optB88-vdW": -2.75, "RPBE": -2.72, "range": "0.16 eV, 6% of their mean size (0.16 eV without RPBE)", "signs": "agree"}}, "rise_of_the_top_from_the_clean_face_eV": {"rev-vdW-DF2": -0.16, "r²SCAN+rVV10": -0.11, "optB88-vdW": -0.21, "RPBE": -0.06, "range": "0.15 eV, 111% of their mean size (0.10 eV without RPBE)", "signs": "agree"}, "entrance": "PET-MAD pressed the molecule through the layer onto the slab and lifted it off in several ways, and DFT relaxed only the highest point of the lowest one or two, with the height of its centre held and springs that keep its bonds from stretching far, which can raise it. A point whose layer then moved by over 0.8 Å is passed over, so the easiest way in may be lower. It lay 4.2 Å from the slab, and at -0.08 eV against the free molecule in rev-vdW-DF2. So no clear barrier over the gas was seen, but the potential may hide one further in.", "rates": {"about": "By transition-state theory, at kT/h over the highest in free energy of the top and the two sides, with no tunnelling, diffusion or count of equivalent paths. Where two fragments meet, a constant is per site, and is to be multiplied by both coverages. The adsorbate's atoms vibrate harmonically on a rigid slab, with imaginary modes and those under 50 cm⁻¹ raised to that, which understates the entropy of what is loosely bound. They leave out the layer's own vibrations and the entropy of its arrangements.", "°C": [200, 300, 400], "forward": {"rev-vdW-DF2_zero_point_change_to_the_top_eV": -0.03, "rev-vdW-DF2_prefactor_over_the_top_at_300_°C_per_s": "1.1e+13", "log10_rate_constant_per_s": {"rev-vdW-DF2": [11.9, 12.2, 12.3], "r²SCAN+rVV10": [11.5, 11.8, 12.0], "optB88-vdW": [12.2, 12.4, 12.6], "RPBE": [11.7, 12.0, 12.2], "range": [0.7, 0.6, 0.6], "range_without_RPBE": [0.7, 0.6, 0.6]}}, "backward": {"rev-vdW-DF2_zero_point_change_to_the_top_eV": -0.06, "rev-vdW-DF2_prefactor_over_the_top_at_300_°C_per_s": "2.5e+12", "log10_rate_constant_per_s": {"rev-vdW-DF2": [-16.4, -11.4, -7.8], "r²SCAN+rVV10": [-18.6, -13.2, -9.3], "optB88-vdW": [-17.3, -12.1, -8.5], "RPBE": [-17.6, -12.3, -8.6], "range": [2.2, 1.8, 1.5], "range_without_RPBE": [2.2, 1.8, 1.5]}}, "from_the_gas": {"about": "Of an ideal gas that is trapped at every collision, and then either leaves or takes this step, on 15 sites a nm². It assumes a free way to where the path begins, which may be a ready hole in the layer, so the real chance may be orders of magnitude lower.", "collisions_per_site_and_s_at_10_Pa": [12000.0, 11000.0, 10000.0], "log10_chance_per_collision_if_the_way_in_is_free": {"rev-vdW-DF2": [0.0, 0.0, 0.0], "r²SCAN+rVV10": [0.0, 0.0, 0.0], "optB88-vdW": [0.0, 0.0, 0.0], "RPBE": [-1.5, -1.8, -2.1], "range": [1.5, 1.8, 2.1], "range_without_RPBE": [0.0, 0.0, 0.0]}}}, "in_rev-vdW-DF2": {"apart": {"N2O*": "N to 3 Ru; N to 1 Ru; O to 1 Ru", "N2*": "N to 1 Ru", "O*": "O to 3 Ru"}, "along_the_path": {"before": {"eV_against_the_top_on_the_structures_mesh": -0.14, "parting_N2–O3_Å": 1.4, "bonded": "N to 3 Ru; N to 1 Ru; O to 1 Ru"}, "top": {"eV_against_the_top_on_the_structures_mesh": 0.0, "parting_N2–O3_Å": 1.68, "bonded": "N to 3 Ru; N to 1 Ru; O to 1 Ru"}, "after": {"eV_against_the_top_on_the_structures_mesh": -0.82, "parting_N2–O3_Å": 3.02, "bonded": "N to 3 Ru; N to 1 Ru; O to 1 Ru"}}, "at_the_top": {"bonds_to_the_slab_Å": {"N1–Ru(s)": [2.02, 2.12, 2.2], "N2–Ru(s)": [2.16], "O3–Ru(s)": [1.93]}, "own_bonds_Å": {"N1–N2": 1.28, "N2–O3": 1.68}, "bader_charge_e": -1.31, "bader_charges_e": {"N1": -0.56, "N2": -0.1, "O3": -0.65}, "work_function_eV": {"the_layer_alone": 3.97, "with_it": 4.17}, "wavenumbers_cm-1": "431i 157 190 263 381 400 501 575 1138", "to_the_nearest_spectators_Å": ["O3–H(l) 2.28", "O3–H(l) 2.28", "N2–H(l) 2.58"], "structure_Å": "N1 0.00 0.00 1.29; N2 -1.05 -0.33 1.94; O3 -2.14 0.95 1.85; Ru(s) -1.25 -0.97 -0.12; Ru(s) 1.51 -0.95 0.00; Ru(s) 0.17 1.46 -0.09; Ru(s) -2.52 1.37 0.01; H(l) -1.89 3.12 2.49; H(l) -4.28 0.42 2.43; H(l) -2.16 -2.59 2.49"}}, "notes": ["Some of the clean face's values are from a cell of another width."], "run_times": ["a search for a fragment's layers with the learned potential PET-MAD (180 atoms): 3,117 s on 16 vCPUs (AMD EPYC).", "anneals by molecular dynamics, and relaxations with a learned potential, and not DFT (130 atoms): 112 s on one shared H100.", "relaxations with a learned potential, and not DFT (130 atoms): 1 s on one shared H100.", "rev-vdW-DF2 relaxation of a slab in our DFT code, 4 runs (130 atoms): 353 to 556 s each on 16 vCPUs (AMD EPYC).", "rev-vdW-DF2 single point on a slab in our DFT code, with a search for lower electronic states, 4 runs (130 to 133 atoms): 76 to 1,208 s each on 16 vCPUs (AMD EPYC).", "a search for a fragment's poses with the learned potential PET-MAD (103 atoms): 631 s on 16 vCPUs (AMD EPYC).", "a search for a step's saddles with the learned potential PET-MAD, 2 runs (103 to 133 atoms): 1,163 to 2,436 s each on 16 vCPUs (AMD EPYC, Intel Xeon).", "a search for a fragment's poses among spectators with the learned potential PET-MAD (133 atoms): 917 s on 16 vCPUs (AMD EPYC).", "rev-vdW-DF2 search for a saddle and its ends in our DFT code, with the learned potential PET-MAD choosing the steps (133 atoms): 1,877 s on 16 vCPUs (AMD EPYC).", "r²SCAN+rVV10 single point on a slab in our DFT code, with a search for lower electronic states, 2 runs (130 to 133 atoms): 276 to 433 s each on 16 vCPUs (AMD EPYC).", "optB88-vdW single point on a slab in our DFT code, with a search for lower electronic states, 2 runs (130 to 133 atoms): 132 to 195 s each on 16 vCPUs (AMD EPYC, Intel Xeon).", "RPBE single point on a slab in our DFT code, with a search for lower electronic states, 2 runs (130 to 133 atoms): 80 to 126 s each on 16 vCPUs (AMD EPYC).", "rev-vdW-DF2 force constants of an adsorbate by finite differences in our DFT code (133 atoms): 679 s on 16 vCPUs (AMD EPYC)."]}